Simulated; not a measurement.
{"formula": "KBrF4", "space_group": "I4/mcm", "property": "lattice thermal conductivity", "of": {"temperature_K": 600}, "method": {"name": "the phonons' Boltzmann equation with three-phonon, four-phonon and isotope scattering, and wave-like tunnelling between branches, on forces from r²SCAN", "program": "The DFT code, phono3py 4.13 and FourPhonon 1.3, with our own scripts for the force constants", "known_error": "In our tests near 300 K, some in PBEsol, crystals that were too anharmonic for this method or had imaginary modes came out at 0.3 to 4 times the measured value."}, "notes": ["Wavevectors q are in the reciprocal axes of the conventional cell.", "The remaining notes are on the crystal's structure and ground state.", "The gap of a halide in r²SCAN is typically 25 to 35% too narrow, by our tests."], "caution": "Some of these results are doubtful; see the notes after them.", "values": {"conductivity_W_per_m_K": null}, "structure": {"cell": {"a": 6.17, "c": 11.058}, "sites": [["K", "4a", 0, 0, 0.25], ["Br", "4d", 0, 0.5, 0], ["F", "16l", 0.1551, 0.6551, 0.1226]], "relaxed_in": "r²SCAN", "starting_structure": "a measured one from the Crystallography Open Database"}, "ground_state": {"method": "r²SCAN", "program": "dft", "energy_above_hull_meV_per_atom": 0, "magnetic_order": "none"}, "notes_on_the_results": {"notes": ["The conductivity isn't settled, since at 600 K the calculated widths of its phonons are on average 24.7% of their frequencies, counting none as over 100%, and we trust this perturbation theory only up to 8%. Without four-phonon scattering, whose calculated rates are unsure once they are so high, the mean width would be 9.1%. The fitted force constants give no imaginary phonon.", "The solution itself came to 0.78 W/(m K), as a mean over directions. That and the figures below may be far off, and count as no values. In our tests, crystals that were too anharmonic mostly came out at 0.4 to 0.9 times their measured conductivities, but CuI at 4 times. The force constants were fitted to the forces in 76 randomly displaced supercells, with Born charges found by perturbation theory with r²SCAN.", "By direction, the solution came to 0.71 W/(m K) in the plane of a and b, and 0.91 along c.", "The heat capacity is 2.29 MJ/(m³ K). In displacements as large as classical thermal motion's, the cubic forces are 28% of the harmonic ones. The strongest bonds set that figure, which says little of a loosely held atom. Over all the modes, most of which carry little heat, the phonons' widths are on average 24.7% of their frequencies, and would be 9.1% without four-phonon scattering. Four-phonon collisions make 44% of the scattering of those that carry the heat.", "Half of the heat is carried by phonons below 42 cm⁻¹, and nine tenths below 505, in a spectrum that reaches 579 and whose widest gap runs from 330 to 417. Half is carried by free paths of over 2.6 nm, in modes that hold 1.8% of the heat capacity. Half is carried by phonons that are faster than 1.8 km/s, and half by those that live longer than 1.4 ps. These medians follow whichever modes still carry the heat, so more scattering can raise them.", "By frequency, in steps of 100 cm⁻¹ from zero, the shares of the heat are 74, 6, 0, 0, 8 and 11%. By branch, counted from the lowest at each wavevector, the first 6 carry 26, 22, 19, 2, 1 and 0%, and the other 30 together 29%.", "These are the 8 modes with the largest shares of the heat on this mesh of 810 wavevectors, each with its number of equivalent wavevectors, its frequency, speed and lifetime, and their joint share: branch 3 at q = (1/9, 0, 0), ×4, 19 cm⁻¹, 3.1 km/s, 8.1 ps, 3.5%; branch 1 at q = (1/9, 0, 1/5), ×8, 13 cm⁻¹, 1.6 km/s, 14 ps, 2.6%; branch 3 at q = (1/9, 0, 1/5), ×8, 30 cm⁻¹, 3.4 km/s, 3.0 ps, 2.6%; branch 3 at q = (0, 0, 1/5), ×2, 21 cm⁻¹, 3.4 km/s, 7.6 ps, 2.0%; branch 1 at q = (1/9, 0, 0), ×4, 11 cm⁻¹, 1.9 km/s, 13 ps, 2.0%; branch 2 at q = (1/9, 0, 1/5), ×8, 17 cm⁻¹, 2.0 km/s, 5.9 ps, 1.8%; branch 2 at q = (1/9, 0, 0), ×4, 12 cm⁻¹, 2.0 km/s, 9.1 ps, 1.7%; branch 3 at q = (1/9, 1/9, 1/5), ×8, 37 cm⁻¹, 3.3 km/s, 2.1 ps, 1.5%. The modes nearest Γ also stand for the longer waves that the mesh misses, so their shares, and those of the lowest frequencies, depend on the mesh. The four-phonon rates are sampled at random, so the lifetime and share of a mode that is scattered mostly that way can be far off.", "It would be 67% higher without four-phonon scattering, the same with one isotope of each element, and the same by relaxation times, which treat every collision as resisting the flow. Tunnelling between modes gives 48% of it, or 0.37 W/(m K), which is left out of the shares of the heat above. Our own correction for the longest sound waves, which phono3py's mesh samples poorly, gives 5% of the conductivity. In grains of 100 nm, whose walls scatter every phonon, it is 0.75 W/(m K), or 96% as much. That includes 0.37 W/(m K) of tunnelling, which was calculated again with the walls' scattering added to the modes' widths. Of the heat in those grains, tunnelling aside, half is carried below 44 cm⁻¹ and nine tenths below 516, and the lowest three branches carry 65%. With tunnelling, the conductivity within such a grain is 0.69 W/(m K) along a, 0.69 along b and 0.88 along c. Tunnelling isn't calculated again for the mean values without four-phonon scattering and with one isotope of each element, but is held at 0.37 W/(m K).", "By the fitted force constants, the lowest optical mode at Γ is 75 cm⁻¹, moving the atoms mostly along c, with 54% of its kinetic energy on Br and 46% on F; and the lowest mode of the waves that double the cell, at q = (1/2, 0, 1/2), is 46 cm⁻¹, with 46% of its kinetic energy on F, 37% on Br and 18% on K. A mode can be low because its atoms are heavy, so these shares needn't show which atom is held most loosely.", "At 600 K its phonons are strongly damped. Heat then also shifts their frequencies, which is left out, and can change the value by a third or more.", "A separate calculation of its harmonic spectrum, by frozen waves, found no imaginary mode at its own wavevectors.", "The remaining notes are on the crystal's structure and ground state.", "Learned potentials relaxed some other structures of this formula and put them higher, and DFT didn't calculate them, so one may still be lower."]}, "run_times": {"this_property": ["Drawing of randomly displaced supercells: 1 s on 4 vCPUs (Intel Xeon).", "r²SCAN single point, 62 runs: from 10 s (36 atoms, 4 k-points) to 24 s (60 atoms, 4 k-points) on 4 vCPUs (AMD EPYC), summing to 18 min.", "r²SCAN single point, 18 runs: from 6 s (48 atoms, 2×2×2 k-mesh) to 11 s (60 atoms, 9 k-points) on 16 vCPUs (AMD EPYC), summing to 2.6 min.", "r²SCAN DFPT permittivity and Born charges with their ground state (12 atoms, 75 k-points, further k-points of its own for the field's response): 8 s on 16 vCPUs (AMD EPYC).", "phono3py and FourPhonon, phonon Boltzmann transport with three-phonon scattering and randomly sampled four-phonon processes, after a fit of force constants to given forces (12 atoms, 810 three-phonon q-points): 3.5 min on 16 vCPUs (AMD EPYC).", "Together these used 2.9 vCPU-hours."]}}